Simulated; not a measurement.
{"series": "CH2CH(CH2)O* + O* → CH2CH(CH)O* + OH*, on the clean faces of conductors", "what_changes": "the face", "about": "These values are gathered from the members' own records, and the series may have further members that aren't given here. A pair of members is compared in the methods that have both. The methods disagree on it if two put it in opposite orders, each by more than any stated margin, and it's otherwise too close to tell if one is within that margin. Signs are counted likewise. A percentage is null where the mean size is within the margin. Agreement between methods doesn't show that they're right.", "quantities": [{"quantity": "the reaction's energy, in eV", "methods_and_checks": ["Plane-wave PAW DFT. rev-vdW-DF2 made the structures and vibrations, from starts that learned potentials proposed, and r²SCAN+rVV10, optB88-vdW and RPBE are single points on those structures. optB88-vdW is close kin to rev-vdW-DF2, so their agreement shows little, and RPBE has no dispersion, so it binds large fragments too weakly. A star marks what is adsorbed. Each fragment is alone in its cell on a clean face, where a film that grows is crowded and rough. Energies are electronic, with no zero-point energy unless they say so. Against 9 binding energies of H, O and small molecules on Ru, Rh and Ir, derived from measurements, the mean absolute error was 0.33 eV (29% of the mean size) in rev-vdW-DF2, 0.49 (43%) in r²SCAN+rVV10, 0.33 (29%) in optB88-vdW and 0.29 (25%) in RPBE. In rev-vdW-DF2, all of them were too strong. RPBE's error is mostly that of NH₃ and two alkanes, which it binds too weakly or not at all. In rev-vdW-DF2, 7 differences between them of over 0.2 eV (0.61 on average) were 25% off, and 100% had the right sign. So rev-vdW-DF2 missed our pass mark (0.2 eV and 25%, with differences under 50% off and 85% right in sign). Trends between faces are barely tested. No measured case had a halogen, a precursor or a large ligand, or was on Mo or a compound."], "members": [{"member": "Ir(100)", "rev-vdW-DF2": -0.09, "r²SCAN+rVV10": -0.18, "optB88-vdW": -0.03, "RPBE": -0.06}, {"member": "Ir(111)", "rev-vdW-DF2": 0.75, "r²SCAN+rVV10": 0.72, "optB88-vdW": 0.77, "RPBE": 0.71}, {"member": "Ir(211)", "rev-vdW-DF2": -0.13, "r²SCAN+rVV10": -0.37, "optB88-vdW": 0.01, "RPBE": 0.36}, {"member": "Mo(111)", "rev-vdW-DF2": 0.44, "r²SCAN+rVV10": 0.32, "optB88-vdW": 0.5, "RPBE": 0.49}, {"member": "Mo(321)", "rev-vdW-DF2": 0.57, "r²SCAN+rVV10": 0.64, "optB88-vdW": 0.6, "RPBE": 0.8}, {"member": "Pt(111)", "rev-vdW-DF2": 0.58, "r²SCAN+rVV10": 0.6, "optB88-vdW": 0.62, "RPBE": 0.57}, {"member": "Rh(100)", "rev-vdW-DF2": 0.09, "r²SCAN+rVV10": 0.07, "optB88-vdW": 0.12, "RPBE": 0.03}, {"member": "Rh(211)", "rev-vdW-DF2": -0.51, "r²SCAN+rVV10": -0.7, "optB88-vdW": -0.44, "RPBE": -0.15}], "agreement": {"margin": 0.05, "all methods but RPBE": {"on_each_member's_sign": {"agree": 6, "disagree": 0, "too_close_to_tell": 2}, "on_each_pair's_order": {"agree": 26, "disagree": 0, "too_close_to_tell": 2}}, "all methods": {"on_each_member's_sign": {"agree": 5, "disagree": 1, "too_close_to_tell": 2}, "on_each_pair's_order": {"agree": 24, "disagree": 3, "too_close_to_tell": 1}}, "r²SCAN+rVV10 against rev-vdW-DF2": {"on_each_member's_sign": {"agree": 8, "disagree": 0}, "on_each_pair's_order": {"agree": 26, "disagree": 0, "too_close_to_tell": 2}, "mean_difference": -0.075, "mean_absolute_difference_as_percent_of_the_mean_size": 24.7, "mean_absolute_difference_in_changes_between_members_as_percent_of_their_mean_size": 24.4}, "optB88-vdW against rev-vdW-DF2": {"on_each_member's_sign": {"agree": 6, "disagree": 0, "too_close_to_tell": 2}, "on_each_pair's_order": {"agree": 26, "disagree": 0, "too_close_to_tell": 2}, "mean_difference": 0.0563, "mean_absolute_difference_as_percent_of_the_mean_size": 14.2, "mean_absolute_difference_in_changes_between_members_as_percent_of_their_mean_size": 7.8}, "RPBE against rev-vdW-DF2": {"on_each_member's_sign": {"agree": 6, "disagree": 1, "too_close_to_tell": 1}, "on_each_pair's_order": {"agree": 24, "disagree": 2, "too_close_to_tell": 2}, "mean_difference": 0.131, "mean_absolute_difference_as_percent_of_the_mean_size": 40.2, "mean_absolute_difference_in_changes_between_members_as_percent_of_their_mean_size": 44.8}}}, {"quantity": "the barrier, as the rise from the reactants to the highest of them, the top and the products, in eV", "methods_and_checks": ["Plane-wave PAW DFT. rev-vdW-DF2 made the structures and vibrations, from starts that learned potentials proposed, and r²SCAN+rVV10, optB88-vdW and RPBE are single points on those structures. optB88-vdW is close kin to rev-vdW-DF2, so their agreement shows little, and RPBE has no dispersion, so it binds large fragments too weakly. A star marks what is adsorbed. Each fragment is alone in its cell on a clean face, where a film that grows is crowded and rough. Energies are electronic, with no zero-point energy unless they say so. Against 15 barriers of small molecules on Ru, Rh, Ir and NiAl, derived from measurements (three are those of functionals that match molecular beams, one of them RPBE), the mean absolute error was 0.41 eV (46% of the mean size) in rev-vdW-DF2, 0.50 (55%) in r²SCAN+rVV10, 0.35 (39%) in optB88-vdW and 0.16 (18%) in RPBE. On average rev-vdW-DF2 put the 7 from the gas 0.56 eV (77%) too low, the 5 splittings on the surface 0.29 eV (31%) too low and the 3 recombinations 0.28 eV (22%) too high. In rev-vdW-DF2, 29 differences between them of over 0.2 eV (0.87 on average) were 58% off, and 86% had the right sign. So rev-vdW-DF2 missed our pass mark (0.2 eV and 25%, with differences under 50% off and 85% right in sign). RPBE met it. Trends between faces are barely tested. No measured case had a halogen, a precursor or a large ligand, or was on Mo or a silicide."], "members": [{"member": "Ir(100)", "rev-vdW-DF2": 0.97, "r²SCAN+rVV10": 1.03, "optB88-vdW": 1.03, "RPBE": 1.05}, {"member": "Ir(111)", "rev-vdW-DF2": 1.3, "r²SCAN+rVV10": 1.41, "optB88-vdW": 1.36, "RPBE": 1.36}, {"member": "Ir(211)", "rev-vdW-DF2": 1.63, "r²SCAN+rVV10": 1.73, "optB88-vdW": 1.69, "RPBE": 1.95}, {"member": "Mo(111)", "rev-vdW-DF2": 1.3, "r²SCAN+rVV10": 1.38, "optB88-vdW": 1.34, "RPBE": 1.23}, {"member": "Mo(321)", "rev-vdW-DF2": 1.77, "r²SCAN+rVV10": 1.91, "optB88-vdW": 1.85, "RPBE": 2.17}, {"member": "Pt(111)", "rev-vdW-DF2": 1.35, "r²SCAN+rVV10": 1.49, "optB88-vdW": 1.41, "RPBE": 1.39}, {"member": "Rh(100)", "rev-vdW-DF2": 1.09, "r²SCAN+rVV10": 1.2, "optB88-vdW": 1.13, "RPBE": 1.1}, {"member": "Rh(211)", "rev-vdW-DF2": 1.18, "r²SCAN+rVV10": 1.27, "optB88-vdW": 1.2, "RPBE": 1.35}], "agreement": {"margin": 0.05, "all methods but RPBE": {"on_each_member's_sign": {"agree": 8, "disagree": 0}, "on_each_pair's_order": {"agree": 25, "disagree": 0, "too_close_to_tell": 3}}, "all methods": {"on_each_member's_sign": {"agree": 8, "disagree": 0}, "on_each_pair's_order": {"agree": 21, "disagree": 1, "too_close_to_tell": 6}}, "r²SCAN+rVV10 against rev-vdW-DF2": {"on_each_member's_sign": {"agree": 8, "disagree": 0}, "on_each_pair's_order": {"agree": 25, "disagree": 0, "too_close_to_tell": 3}, "mean_difference": 0.104, "mean_absolute_difference_as_percent_of_the_mean_size": 7.8, "mean_absolute_difference_in_changes_between_members_as_percent_of_their_mean_size": 10.6}, "optB88-vdW against rev-vdW-DF2": {"on_each_member's_sign": {"agree": 8, "disagree": 0}, "on_each_pair's_order": {"agree": 25, "disagree": 0, "too_close_to_tell": 3}, "mean_difference": 0.0525, "mean_absolute_difference_as_percent_of_the_mean_size": 4.0, "mean_absolute_difference_in_changes_between_members_as_percent_of_their_mean_size": 6.6}, "RPBE against rev-vdW-DF2": {"on_each_member's_sign": {"agree": 8, "disagree": 0}, "on_each_pair's_order": {"agree": 21, "disagree": 1, "too_close_to_tell": 6}, "mean_difference": 0.126, "mean_absolute_difference_as_percent_of_the_mean_size": 10.9, "mean_absolute_difference_in_changes_between_members_as_percent_of_their_mean_size": 59.6}}}]}